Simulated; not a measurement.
{"formula": "RuCuAl2", "space_group": "P4/mmm", "property": "electric field gradients and quadrupole couplings", "method": {"name": "r²SCAN", "program": "dft", "known_error": "In our tests on 74 crystals, 83 quadrupole couplings of various elements lay typically 10% from the measured ones, and within 25% four times in five, though small ones can be far off."}, "notes": ["The gradients are for atoms at rest. Vzz is the tensor's principal value of largest size. A coupling is the size of eQVzz/h, for the isotope's tabulated quadrupole moment Q (Stone, IAEA, INDC(NDS)-0833, 2021)."], "caution": "Some of these results are doubtful; see the notes after them.", "values": {"sites": {"Ru": {"Vzz_1e21_V_per_m2": -4.53, "asymmetry": 0.0, "isotope": "101Ru", "quadrupole_coupling_size_MHz": 50.4, "highest_NQR_line_MHz": 15.1}, "Cu": {"Vzz_1e21_V_per_m2": 3.62, "asymmetry": 0.0, "Vzz_axis": "along c", "isotope": "63Cu", "quadrupole_coupling_size_MHz": 19.2, "highest_NQR_line_MHz": 9.62}, "Al": {"Vzz_1e21_V_per_m2": -2.09, "asymmetry": 0.84, "isotope": "27Al", "quadrupole_coupling_size_MHz": 7.4, "highest_NQR_line_MHz": 2.01}}}, "structure": {"cell": {"a": 4.152, "c": 3.023}, "sites": [["Ru", "1a", 0, 0, 0], ["Cu", "1c", 0.5, 0.5, 0], ["Al", "2e", 0, 0.5, 0.5]], "relaxed_in": "r²SCAN", "starting_structure": "a calculated one from the Alexandria database"}, "ground_state": {"method": "r²SCAN", "program": "dft", "energy_above_hull_meV_per_atom": 35, "magnetic_order": "none"}, "notes_on_the_results": {"notes": ["By Löwdin's projections, Cu's d orbitals hold 9.71 electrons, and dxy + dx²−y² − (dxz + dyz)/2 − dz² is 0.00, with z along the axis of Vzz. These counts move charge from anions to cations, so they compare only between sites with like neighbours, and to about 0.03 electron. A positive imbalance makes Vzz more positive, but uneven p orbitals, which aren't counted, often outweigh it.", "At Ru and Al, a coarser mesh of k-points may change the gradient by up to a quarter, or by 0.04 × 10²¹ V/m² where it is small.", "Where the asymmetry is near 1, Vzz's sign and axis say little."]}, "run_times": {"this_property": ["r²SCAN single point with electric field gradients (4 atoms, 18,772 k-points): 17 s on 16 vCPUs (Intel Xeon).", "r²SCAN single point with electric field gradients (4 atoms, 7,200 k-points): 31 s on 4 vCPUs (Intel Xeon).", "r²SCAN single point (4 atoms, 3,840 k-points): 17 s on 4 vCPUs (Intel Xeon).", "Together these used 7.7 vCPU-minutes."]}}